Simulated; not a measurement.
{"formula": "Pd3Si", "space_group": "Pnma", "property": "relaxed structure and ground state", "method": {"name": "r²SCAN-L", "program": "VASP 6.6.1", "in_general": "The crystal is relaxed with density functional theory in VASP, a plane-wave PAW code, using r²SCAN-L, a meta-GGA functional that takes the density's Laplacian in place of the orbitals' kinetic energy, with spin. DFT starts from a learned potential's guess (PET-MAD or PET-OMat) where that lies near the starting structure, and from the starting structure too where the guess goes far. A few collinear magnetic orders are tried wherever a moment survives, and the relaxation keeps the starting symmetry unless such an order lowers it. All this is at 0 K, for perfectly ordered crystals, without zero-point energy, spin–orbit coupling, a Hubbard U or long-range dispersion forces. VASP gives the energies, forces and stresses, and our own optimiser moves the atoms and the cell, with the stress corrected for the finite cutoff. With moments it converges badly in VASP at these settings. In our tests on 16 small magnets a tenth of its runs failed, and only four crystals had a result after four or more hours on 16 CPUs. Four elements that it doesn't take here converged in it to energies that seem too low by over 0.1 eV per atom, and a compound could do the same.", "caveats": ["In our tests this functional took one or more elements, which it isn't run on, to energies that seem too low by over 0.1 eV per atom. A compound could do the same."]}, "values": {"volume_Å3_per_atom": 14.84, "density_g_per_cm3": 9.72, "formation_energy_eV_per_atom": -0.531, "band_gap_eV": 0.0, "magnetic_order": "none"}, "structure": {"cell": {"a": 5.888, "b": 7.593, "c": 5.31}, "sites": [["Pd", "4c", 0.0067, 0.25, 0.0991], ["Pd", "8d", 0.1776, 0.0531, 0.6754], ["Si", "4c", 0.3921, 0.25, 0.9688]], "relaxed_in": "r²SCAN-L", "starting_structure": "a calculated one from the Materials Project", "before_relaxation": {"space_group": "Pnma", "cell": {"a": 5.823, "b": 7.556, "c": 5.292}, "sites": [["Pd", "4c", 0.0054, 0.25, 0.0965], ["Pd", "8d", 0.1783, 0.0521, 0.6769], ["Si", "4c", 0.394, 0.25, 0.9701]]}}, "notes_on_the_results": {"notes": ["Relaxed Pd₃Si: space group Pnma, 16 atoms in the primitive cell, 14.84 Å³ per atom, 9.72 g/cm³", "Neighbours: Pd1 has 2 Si at 2.37 and 2.39 Å (123° apart) and 8 Pd at 2.81 to 2.99 Å. Pd2 has 3 Si (1 at 2.38, 1 at 2.50 and 1 at 2.58 Å) and 10 Pd at 2.81 to 3.05 Å. Si has 8 Pd at 2.37 to 2.58 Å. The shortest Si–Si distance is 3.75 Å.", "DFT ends in this structure both from the starting structure and from a learned potential's guess.", "Formation energy: −0.531 eV per atom, from fcc Pd (space group Fm-3m, ferromagnetic in r²SCAN-L, unlike the real metal) and Si (space group Fd-3m).", "Magnetism: no moments. No lower state came from starting with parallel spins.", "Band gap (r²SCAN-L): none, so it is a metal. Its electrons could fill whole bands, but these overlap the next by at least 0.70 eV. The density of states at the Fermi level, averaged over about 0.1 eV, is 0.23 per eV per atom."]}, "run_times": {"this_calculation": ["VASP, r²SCAN-L single point, 3 runs (16 atoms, light settings): from 7.0 min (24 k-points, spin-polarised) to 7.6 min (96 k-points) on 4 vCPUs, summing to 22 min.", "VASP, r²SCAN-L single point, 3 runs (16 atoms): from 5.0 min (200 k-points) to 7.2 min (128 k-points) on 16 vCPUs, summing to 18 min.", "The learned potential PET-OMat, finite-difference Hessian to precondition DFT's relaxation, 3 runs (16 atoms): 13 to 15 s each on 4 vCPUs (AMD EPYC), summing to 42 s.", "VASP, r²SCAN-L relaxation, 3 runs (16 atoms): from 5.6 min (36 k-points, 3 steps) to 29 min (80 k-points, 9 steps) on 16 vCPUs, summing to 42 min.", "VASP, r²SCAN-L single point with band energies (16 atoms, 200 k-points, bands at 441 k-points): 32 min on 16 vCPUs (Intel Xeon).", "Together these used 26 vCPU-hours."]}}